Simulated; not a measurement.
{"formula": "Li2IBr·2H2O", "space_group": "Pmm2", "property": "refractive index and optical absorption", "method": {"name": "r²SCAN+rVV10 by independent particles, moved to HSE06's gap, without excitons, local fields, phonons or spin–orbit coupling", "program": "dft", "known_error": "In our tests on 54 crystals with direct gaps over 1.2 eV, it missed the refractive index measured below the gap by 3% on average, while Abbe numbers were about a quarter too high, and absorption near the edge was often only half the measured."}, "notes": ["Local fields would lower the index and the absorption most for light polarised perpendicular to its layers. In our tests on four layered semiconductors, that index less the one within the layers was 0.2 to 0.6 too high, so a large birefringence may be half the real one, and a small one many times too small or of the wrong sign. If p, d or f levels of I form a band edge, spin–orbit coupling mixes them, which can brighten a weak or forbidden transition, though not one that parity forbids, and can shrink the spread between polarisations.", "The remaining notes are on the crystal's structure and ground state.", "The gap in r²SCAN+rVV10 is typically 20 to 30% too narrow, by our tests.", "With spin–orbit coupling a gap in r²SCAN+rVV10 is usually too narrow, so it needn't be nearer the real one than the gap without."], "caution": "Some of these results are doubtful; see the notes after them.", "structure": {"cell": {"a": 4.172, "b": 6.121, "c": 5.425}, "sites": [["Li", "2g", 0, 0.2585, 0], ["O", "1a", 0, 0, 0.2309], ["O", "1b", 0, 0.5, 0.7418], ["H", "2e", 0.1828, 0, 0.3443], ["H", "2f", 0.1831, 0.5, 0.6299], ["I", "1c", 0.5, 0, 0.735], ["Br", "1d", 0.5, 0.5, 0.2342]], "relaxed_in": "r²SCAN+rVV10", "starting_structure": "a calculated one from the Open Quantum Materials Database"}, "values": {"refractive_index_at_long_wavelengths": 1.77, "electronic_permittivity": 3.13, "refractive_index_at_589_nm": 1.8, "refractive_index_at_589_nm_by_polarisation": {"along a": 1.82, "along b": 1.76, "along c": 1.84}, "birefringence_at_long_wavelengths": 0.076, "birefringence_at_589_nm": 0.081, "abbe_number": 34, "onset_of_direct_absorption_at_1_per_μm_eV": 5.25, "onset_above_band_gap_eV": 0.25, "onset_of_direct_absorption_at_10_per_μm_eV": 6.05, "direct_absorption_at_589_nm_per_μm": 0, "efficiency_of_an_ideal_solar_cell_0.5_μm_thick_by_direct_absorption_percent": 0.0}, "ground_state": {"method": "r²SCAN+rVV10", "program": "dft", "energy_above_hull_meV_per_atom": 9, "magnetic_order": "none"}, "notes_on_the_results": {"notes": ["Every transition is moved up by 0.55 eV, which makes the least direct gap 5.00 eV, as in HSE06. That is also its band gap.", "The transition across r²SCAN+rVV10's least direct gap, at Γ, is weak: its Kane energy 2|p|²/m is 0.12 eV, as a mean over polarisations (0.35 along a, 0.00 along b and 0.00 along c). The first transition at that point whose mean Kane energy is 1 eV or more lies 0.20 eV higher.", "Some polarisation reaches 1 per μm at 5.21 eV, and at 5.74 eV all of them do, a spread of 0.53 eV. By axis, it is first reached at 5.74 eV along a, 5.21 eV along b and 5.35 eV along c.", "Up to 12 eV, the mean ε₂, smoothed by 0.1 eV, has peaks of 5.5 at 8.5 eV and 5.4 at 9.7 eV.", "Spin–orbit coupling, which is left out, narrows the least direct gap by 0.21 eV, and may move the onsets by as much.", "The onsets share the error of HSE06's gap. In our tests on crystals other than halides to which it gave 4 to 6 eV, HSE06 missed 14 measured band gaps by 0.4 eV on average, nearly always too narrow, and 28 edges of absorption by as much, either way."]}, "run_times": {"this_property": ["HSE06 single point with band energies (10 atoms, 54 k-points, bands at 6 k-points): 11 s on 16 vCPUs (Intel Xeon).", "r²SCAN+rVV10 single point with independent-particle optics (10 atoms, 120 k-points, 60-point k-mesh for the optics, 54 bands, k·p interpolation between the k-points): 47 s on 4 vCPUs (Intel Xeon).", "r²SCAN+rVV10 single point with independent-particle optics (10 atoms, 120 k-points, 1 k-point for the optics, 18 empty bands): 23 s on 4 vCPUs (Intel Xeon).", "Together these used 7.6 vCPU-minutes."]}}